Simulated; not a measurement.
{"formula": "HfTi2Nb3", "space_group": "P-1", "property": "relaxed structure and formation energy", "method": {"name": "r²SCAN", "program": "dft", "known_error": "On alloys and other crystals with few anions or none in our tests, it missed measured formation enthalpies by 0.05 eV per atom and volumes by 1.5% on average. Its competing phases and elements may have used any of our builds. Put on one zero, their energies agreed within 0.13 meV per atom in nine of ten, but about one magnetic run in fifty ended in another state."}, "notes": ["A learned potential took the relaxation's first steps, and DFT finished it. No distortion of lower symmetry was looked for, except any that an order of spins or orbitals brings, so the crystal may be unstable against one.", "The values with spin–orbit coupling rest on a further run, with no atom moved. All the others leave it out.", "The hull is built from a list of measured and predicted phases of these elements, in the same method. Most of those were relaxed by a learned potential and then loosely by DFT, which in a few left the potential's cell as it was.", "In our tests the cohesive energies of 22 transition metals missed by 0.4 eV per atom on average, and a compound carries its elements' errors in proportion.", "The states at the Fermi level are averaged over about 0.1 eV.", "A label such as Ti1 counts that element's sites, in the structure's order.", "The formation energy is relative to hcp Hf, ω-Ti (lower in r²SCAN than its usual form) and bcc Nb.", "Our list of phases has no other structure of this formula, so none was compared."], "values": {"formation_energy_eV_per_atom": 0.055, "energy_above_hull_meV_per_atom": 64, "cohesive_energy_eV_per_atom": 5.78, "band_gap_eV": 0.0, "states_at_fermi_level_per_eV_per_atom": 1.34, "unenhanced_sommerfeld_coefficient_mJ_per_K2_per_mol_of_atoms": 3.16, "density_g_per_cm3": 8.31, "volume_Å3_per_atom": 18.42, "magnetic_order": "none", "formation_energy_with_spin_orbit_eV_per_atom": 0.051, "band_gap_with_spin_orbit_eV": 0.0, "states_at_fermi_level_with_spin_orbit_per_eV_per_atom": 1.33, "dimensions_of_bonding": 3, "is_polar": false, "nearest_neighbours_Å": {"Nb–Nb": 2.7, "Ti–Nb": 2.75, "Hf–Nb": 2.9}, "neighbours": {"Hf": "8 Nb at 2.90 to 3.40 Å, 5 Ti at 2.91 to 3.14 Å and 1 Hf at 3.23 Å", "Ti1": "7 Nb at 2.75 to 3.28 Å, 3 Ti (1 at 2.84, 1 at 2.85 and 1 at 3.20 Å) and 2 Hf at 2.91 and 3.00 Å", "Ti2": "7 Nb at 2.80 to 3.39 Å, 3 Ti (1 at 2.84, 1 at 2.90 and 1 at 3.20 Å) and 3 Hf (1 at 2.99, 1 at 3.00 and 1 at 3.14 Å)", "Nb1": "6 Nb (4 at 2.74 to 2.94 and 2 at 3.39 to 3.46 Å), 4 Ti at 2.80 to 3.39 Å and 3 Hf (1 at 2.90, 1 at 2.95 and 1 at 2.99 Å)", "Nb2": "6 Nb (4 at 2.74 to 2.96 and 2 at 3.39 to 3.46 Å), 6 Ti at 2.82 to 3.26 Å and 2 Hf at 3.28 and 3.40 Å", "Nb3": "6 Nb (4 at 2.70 to 2.96 and 2 at 3.39 Å), 4 Ti at 2.75 to 3.27 Å and 3 Hf (1 at 2.91, 1 at 3.26 and 1 at 3.33 Å)"}, "lowest_mixture_of_other_formulas": [{"formula": "HfTi2", "space_group": "P6/mmm", "share_of_atoms": 0.5, "formation_energy_eV_per_atom": -0.017, "structure_is_from": "OQMD"}, {"formula": "Nb", "share_of_atoms": 0.5}], "energy_above_that_mixture_meV_per_atom": 64}, "structure": {"cell": {"a": 5.448, "b": 5.84, "c": 7.386, "alpha": 104.8, "beta": 95.7, "gamma": 100.18}, "sites": [["Hf", "2i", 0.0907, 0.1177, 0.336], ["Ti", "2i", 0.2551, 0.8527, 0.9793], ["Ti", "2i", 0.443, 0.1309, 0.6801], ["Nb", "2i", 0.0682, 0.6104, 0.3102], ["Nb", "2i", 0.261, 0.3692, 0.0057], ["Nb", "2i", 0.4009, 0.6132, 0.6493]], "relaxed_in": "r²SCAN", "before_relaxation": {"source": "a calculated one from the Alexandria database", "space_group": "P-1", "cell": {"a": 5.466, "b": 5.82, "c": 7.408, "alpha": 104.62, "beta": 95.94, "gamma": 100.03}, "sites": [["Hf", "2i", 0.0908, 0.1182, 0.338], ["Ti", "2i", 0.2519, 0.8578, 0.9814], ["Ti", "2i", 0.4414, 0.1299, 0.6813], ["Nb", "2i", 0.0713, 0.6112, 0.3121], ["Nb", "2i", 0.2607, 0.3697, 0.0052], ["Nb", "2i", 0.4018, 0.6162, 0.6522]]}}, "notes_on_the_results": {"notes": ["No lower state came from starting with parallel or opposed spins."]}, "run_times": {"relaxation_and_ground_state": ["The learned potential PET-MAD, first guess at the structure, which DFT may not use (12 atoms): 16 s on 4 vCPUs (AMD EPYC).", "r²SCAN single point (12 atoms, 48 k-points, spin-polarised): 57 s on 4 vCPUs (Intel Xeon).", "r²SCAN single point, 20 runs: from 10 s (12 atoms, 160 k-points, light settings) to 67 s (24 atoms, 80 k-points, spin-polarised, light settings) on 16 vCPUs, summing to 8.6 min.", "r²SCAN relaxation (12 atoms, 196 k-points, 8 steps): 30 s on 16 vCPUs (AMD EPYC).", "r²SCAN single point with band energies (12 atoms, 216 k-points, bands at 562 k-points): 27 s on 16 vCPUs (AMD EPYC).", "r²SCAN single point with density of states (12 atoms, 105 k-points, 840-point k-mesh for the density of states): 23 s on 16 vCPUs (AMD EPYC).", "r²SCAN+SOC single point with density of states (12 atoms, 105 k-points, 840-point k-mesh for the density of states): 96 s on 16 vCPUs (AMD EPYC).", "Together these used 3.1 vCPU-hours."]}}